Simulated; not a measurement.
{"material": "amorphous SiO₂/largely crystalline HfO₂ with an oxide layer of 75% B and 25% Ce", "family": "dipole layers between amorphous silica and largely crystalline hafnia", "design": {"dopant": "B", "codopant": "Ce", "share": 25}, "added_cations_1e14_per_cm2": {"B": 5.44, "Ce": 1.81}, "method": "Learned potentials made this structure. NEP89 quenched the two films, and PET-MAD relaxed them, and then, with every mass set to 25 u, melted the middle of the stack at 5000 K, held it at 3200 K for 4.5 ps, cooled it to 1400 K in 9 ps and then to 100 K, and relaxed it. r²SCAN at 500 eV (PAW, Γ point, dipole correction) then relaxed it for up to 12 steps, towards 0.12 eV/Å. Atoms tagged 0 stayed where the potentials put them, and those tagged 2 moved as one body. The undoped stacks' and crystalline oxides' values were calculated beforehand in the DFT code, with the same PAW files. A threshold shift is the vacuum step of a blank, which is the same stack with a layer of HfO₂, less this stack's.", "check_against_measurements": "This method missed its check: for six elements, differences between mean shifts were 0.32 V off, where 0.25 was allowed and predicting no change gives 0.44. That supports a large change's direction, and not its size. The other quantities are unchecked. No measured shift was compared for B. No measured shift was compared for Ce.", "limits": "There is no silicon channel, gate metal or fixed charge, and the layer was put at the interface by hand. The potentials have no explicit long-range electrostatics. PET-MAD's energies favour large dipoles more than r²SCAN's do, so it probably exaggerates differences between layers. The slab's free faces can set its gap. The melt's height is fixed by an assumed volume for each oxide, which the added thickness mostly repeats.", "note": "This is one small glass. Its step scatters from glass to glass by 0.6 to 1.2 V, depending on the layer, so only the mean of many is a prediction. A state's shares are as the DFT code divides it among the atoms, and another division would give other shares.", "zero_of_the_shifts": "The blank only adds HfO₂ to HfO₂, which should shift nothing, yet its vacuum step lies 0.26 ± 0.05 V from that of the stack with no layer, for an unknown cause. So the zero of these shifts is unsure by about that much, and those from the blank were mostly more negative than the measured ones.", "threshold_shift_of_all_cells_V": {"mean": -0.508, "standard_error": 0.073, "cells": 122, "mean_from_the_stack_with_no_layer": -0.241}, "r2SCAN": {"vacuum_step_hafnia_less_silica_eV": 0.617, "slab_gap_eV": 0.579, "highest_filled_state_shares": {"Si": 0.0, "O": 0.94, "Hf": 0.05, "B": 0.0, "Ce": 0.0}, "lowest_empty_state_shares": {"Si": 0.0, "O": 0.05, "Hf": 0.0, "B": 0.0, "Ce": 0.94}, "threshold_shift_V": -1.013, "largest_force_left_eV_per_angstrom": 0.111, "dopants": {"B": {"effective_coordination_number": 2.99, "oxygen_bond_angstrom": 1.375, "share_of_its_oxygens_on_Si": 0.39, "share_of_its_oxygens_on_Hf": 0.56}, "Ce": {"effective_coordination_number": 5.44, "oxygen_bond_angstrom": 2.257, "share_of_its_oxygens_on_Si": 0.33, "share_of_its_oxygens_on_Hf": 0.83}}, "Si_O_Si_bridges": 37, "oxygens_on_one_Si": 22, "O_O_bonds": 0}, "structure_from_the_learned_potentials": {"cell_angstrom": [10.5, 10.5, 30.0], "elements": "Si O O Si Si Si Si O O Si Si O Si O O O O O O Si O O Si O O O O Si O Si O Si O O O O O O Si O O O Si O Si O Si Si O Si O Si Si O O Si O O O O O O O Si O Si O O O O O O O O O O Hf O O O O O O Hf Hf O Hf Hf Hf Hf O Hf O O Hf Hf Hf O O O O O O Hf Hf O O O O O O O Hf O O Hf O O O O O Hf O Hf O O O O O O O Hf O Hf O Hf Hf O O O Hf O Hf Hf O B B O B O O B B O O O O Ce Ce O O O O B O", "tags": "111001111100101010001101100110101000101010111000011100101001101101110101111211211211111112111211211121221121112122111221211122121221121121112211111111111111111111111", "positions_angstrom": [[1.141, 5.136, 10.07], [4.781, 5.013, 10.58], [4.162, 7.618, 11.247], [3.596, 3.694, 6.699], [5.059, 10.08, 8.518], [10.412, 9.756, 16.918], [6.232, 2.37, 17.303], [0.592, 5.401, 11.584], [7.783, 0.643, 11.578], [3.659, 6.084, 11.164], [6.963, 6.134, 8.286], [6.933, 4.547, 8.576], [1.598, 9.975, 13.062], [4.485, 0.013, 5.308], [3.164, 5.481, 12.586], [4.47, 0.942, 7.822], [8.829, 4.204, 14.527], [0.477, 1.61, 7.966], [4.698, 9.013, 7.371], [1.615, 8.083, 7.157], [4.0, 5.774, 16.582], [10.376, 5.848, 9.351], [4.222, 6.594, 6.651], [7.875, 3.258, 11.009], [4.372, 7.248, 14.112], [10.227, 4.294, 7.308], [6.672, 10.283, 8.685], [4.184, 9.226, 11.388], [6.329, 2.118, 13.029], [5.058, 1.201, 6.305], [8.654, 6.17, 11.323], [3.952, 9.093, 5.907], [10.158, 10.327, 9.834], [4.401, 7.62, 5.371], [2.312, 8.982, 5.948], [0.42, 6.954, 7.085], [2.5, 5.992, 10.035], [8.428, 6.353, 7.583], [4.38, 3.572, 9.816], [5.656, 6.439, 7.394], [2.896, 9.837, 12.087], [4.059, 3.789, 8.246], [7.126, 9.815, 12.197], [3.418, 2.914, 10.943], [7.19, 3.216, 9.509], [4.502, 2.638, 5.854], [7.608, 0.792, 7.786], [0.862, 3.185, 7.783], [8.03, 2.126, 8.658], [7.308, 7.012, 11.205], [6.646, 5.73, 19.072], [10.137, 6.744, 11.602], [9.959, 5.845, 7.824], [2.048, 3.235, 6.682], [7.742, 2.45, 17.931], [10.395, 0.1, 8.219], [6.754, 6.917, 9.693], [1.39, 3.783, 9.209], [3.802, 5.15, 6.05], [4.327, 9.801, 9.897], [5.465, 9.831, 12.233], [8.996, 0.065, 7.357], [7.337, 9.716, 13.811], [5.693, 6.35, 13.906], [0.916, 9.347, 7.958], [7.777, 2.151, 12.221], [5.714, 2.646, 9.84], [7.681, 8.578, 11.377], [6.688, 1.162, 6.47], [10.144, 7.348, 13.1], [2.917, 7.122, 7.566], [6.382, 6.588, 12.459], [3.513, 10.121, 20.576], [9.196, 2.541, 20.169], [8.084, 5.105, 17.195], [6.844, 0.398, 24.692], [3.169, 1.351, 18.991], [1.402, 9.742, 16.244], [8.774, 6.174, 23.052], [5.279, 1.23, 18.031], [6.564, 1.8, 15.814], [10.038, 4.134, 22.31], [1.534, 0.845, 13.855], [8.949, 1.111, 18.848], [8.523, 8.437, 19.164], [5.206, 4.81, 14.092], [5.782, 0.681, 14.514], [5.364, 6.77, 20.302], [0.319, 2.491, 21.36], [5.372, 5.974, 23.561], [1.321, 3.924, 19.994], [5.774, 2.392, 21.665], [4.917, 7.576, 18.304], [3.684, 9.565, 23.52], [5.686, 9.53, 17.849], [10.377, 6.013, 21.713], [7.711, 7.752, 22.346], [1.546, 1.191, 20.264], [3.631, 9.87, 18.328], [2.418, 8.165, 19.465], [6.756, 4.975, 24.535], [2.492, 2.046, 17.28], [0.476, 7.675, 22.816], [5.604, 10.016, 23.501], [2.933, 6.647, 18.142], [6.831, 8.259, 20.436], [7.518, 2.84, 22.602], [6.471, 6.116, 21.856], [7.478, 10.182, 18.531], [4.089, 7.52, 21.581], [2.096, 2.637, 22.436], [9.351, 7.769, 20.939], [2.848, 0.709, 22.264], [6.17, 8.044, 23.672], [6.609, 3.336, 20.164], [8.106, 4.224, 19.211], [3.729, 5.511, 19.699], [6.49, 0.43, 21.884], [4.73, 4.261, 22.538], [9.408, 5.483, 20.005], [3.618, 6.705, 24.064], [3.064, 4.279, 21.358], [9.451, 10.062, 20.061], [2.015, 2.072, 15.352], [8.653, 9.431, 22.963], [9.997, 0.966, 22.407], [5.872, 9.596, 15.904], [9.009, 2.561, 24.641], [2.676, 3.837, 14.674], [1.945, 5.8, 22.029], [4.564, 1.451, 23.088], [2.986, 5.948, 14.771], [0.06, 2.77, 15.114], [8.286, 1.09, 23.522], [10.242, 3.708, 18.15], [10.268, 9.45, 21.846], [8.41, 4.217, 23.737], [3.97, 2.478, 20.47], [1.334, 5.404, 18.062], [6.67, 6.667, 15.174], [2.568, 7.833, 22.819], [1.563, 9.764, 22.568], [6.082, 5.812, 17.155], [7.814, 8.436, 15.491], [2.362, 7.574, 16.154], [3.152, 9.286, 19.533], [9.479, 3.044, 14.255], [9.232, 9.738, 15.809], [0.792, 4.342, 18.788], [1.822, 8.728, 14.146], [10.471, 8.047, 10.65], [1.884, 8.679, 15.524], [10.481, 9.423, 10.827], [7.311, 7.946, 17.402], [3.996, 1.494, 14.493], [9.397, 7.057, 15.302], [10.113, 8.506, 17.909], [4.143, 3.308, 12.967], [9.911, 4.852, 16.256], [5.653, 3.855, 17.239], [10.388, 0.71, 17.617], [0.88, 5.984, 14.655], [0.323, 9.892, 12.073], [10.34, 6.824, 14.33], [9.051, 2.233, 13.227]]}, "structure_after_r2SCAN": {"cell_angstrom": [10.5, 10.5, 30.0], "elements": "Si O O Si Si Si Si O O Si Si O Si O O O O O O Si O O Si O O O O Si O Si O Si O O O O O O Si O O O Si O Si O Si Si O Si O Si Si O O Si O O O O O O O Si O Si O O O O O O O O O O Hf O O O O O O Hf Hf O Hf Hf Hf Hf O Hf O O Hf Hf Hf O O O O O O Hf Hf O O O O O O O Hf O O Hf O O O O O Hf O Hf O O O O O O O Hf O Hf O Hf Hf O O O Hf O Hf Hf O B B O B O O B B O O O O Ce Ce O O O O B O", "tags": "111001111100101010001101100110101000101010111000011100101001101101110101111211211211111112111211211121221121112122111221211122121221121121112211111111111111111111111", "positions_angstrom": [[1.154, 5.145, 10.065], [4.821, 5.105, 10.523], [4.161, 7.705, 11.168], [3.596, 3.694, 6.699], [5.059, 10.08, 8.518], [10.506, 10.191, 16.772], [6.352, 2.807, 17.274], [0.615, 5.456, 11.577], [7.811, 0.813, 11.546], [3.688, 6.17, 11.1], [6.963, 6.134, 8.286], [6.933, 4.547, 8.576], [1.628, 10.185, 13.0], [4.485, 0.013, 5.308], [3.24, 5.636, 12.56], [4.47, 0.942, 7.822], [8.897, 4.454, 14.43], [0.477, 1.61, 7.966], [4.698, 9.013, 7.371], [1.615, 8.083, 7.157], [4.082, 6.154, 16.556], [10.392, 5.862, 9.345], [4.222, 6.594, 6.651], [7.93, 3.389, 10.954], [4.406, 7.527, 14.027], [10.227, 4.294, 7.308], [6.672, 10.283, 8.685], [4.192, 9.308, 11.352], [6.404, 2.346, 13.0], [5.058, 1.201, 6.305], [8.701, 6.306, 11.288], [3.952, 9.093, 5.907], [10.13, 10.363, 9.816], [4.401, 7.62, 5.371], [2.312, 8.982, 5.948], [0.42, 6.954, 7.085], [2.509, 6.009, 10.002], [8.428, 6.353, 7.583], [4.406, 3.635, 9.818], [5.656, 6.439, 7.394], [2.925, 9.949, 12.054], [4.059, 3.789, 8.246], [7.148, 9.975, 12.144], [3.447, 3.06, 10.991], [7.201, 3.231, 9.499], [4.502, 2.638, 5.854], [7.608, 0.792, 7.786], [0.862, 3.185, 7.783], [8.03, 2.126, 8.658], [7.374, 7.174, 11.156], [6.723, 6.184, 19.025], [10.197, 6.832, 11.575], [9.959, 5.845, 7.824], [2.048, 3.235, 6.682], [7.888, 2.917, 17.83], [10.395, 0.1, 8.219], [6.796, 6.994, 9.657], [1.39, 3.783, 9.209], [3.802, 5.15, 6.05], [4.258, 9.851, 9.849], [5.508, 9.919, 12.1], [8.996, 0.065, 7.357], [7.339, 9.957, 13.764], [5.756, 6.652, 13.868], [0.916, 9.347, 7.958], [7.844, 2.317, 12.19], [5.724, 2.684, 9.869], [7.761, 8.739, 11.34], [6.688, 1.162, 6.47], [10.194, 7.482, 13.043], [2.917, 7.122, 7.566], [6.418, 6.789, 12.398], [3.55, 10.629, 20.485], [9.276, 3.017, 20.101], [8.167, 5.545, 17.13], [6.928, 0.941, 24.623], [3.282, 1.824, 18.95], [1.525, 10.122, 16.153], [8.858, 6.718, 22.983], [5.425, 1.671, 18.035], [6.614, 2.219, 15.771], [10.122, 4.677, 22.242], [1.636, 1.092, 13.734], [9.124, 1.594, 18.747], [8.666, 8.918, 19.092], [5.269, 5.119, 14.122], [5.882, 0.99, 14.552], [5.463, 7.281, 20.233], [0.393, 3.033, 21.305], [5.456, 6.518, 23.493], [1.406, 4.464, 19.947], [5.86, 2.94, 21.61], [4.998, 8.017, 18.215], [3.768, 10.109, 23.451], [5.826, 9.976, 17.88], [10.461, 6.555, 21.652], [7.795, 8.296, 22.277], [1.625, 1.743, 20.175], [3.752, 10.334, 18.26], [2.476, 8.653, 19.37], [6.84, 5.519, 24.467], [2.586, 2.398, 17.19], [0.56, 8.219, 22.747], [5.688, 10.56, 23.433], [3.01, 7.098, 18.096], [6.912, 8.79, 20.301], [7.602, 3.384, 22.533], [6.568, 6.66, 21.782], [7.668, 10.665, 18.407], [4.175, 8.057, 21.488], [2.18, 3.181, 22.368], [9.428, 8.295, 20.892], [2.932, 1.253, 22.195], [6.254, 8.588, 23.603], [6.697, 3.792, 20.057], [8.204, 4.693, 19.154], [3.815, 6.009, 19.647], [6.574, 0.973, 21.816], [4.814, 4.805, 22.47], [9.498, 6.004, 19.912], [3.702, 7.249, 23.995], [3.141, 4.806, 21.312], [9.628, 10.554, 19.956], [2.074, 2.303, 15.292], [8.737, 9.975, 22.894], [10.081, 1.509, 22.338], [5.984, 9.985, 15.934], [9.093, 3.105, 24.572], [2.765, 4.079, 14.65], [2.029, 6.344, 21.96], [4.648, 1.995, 23.019], [3.078, 6.223, 14.776], [0.147, 3.05, 15.014], [8.37, 1.634, 23.454], [10.355, 4.125, 18.112], [10.357, 9.994, 21.79], [8.494, 4.76, 23.668], [4.046, 2.984, 20.42], [1.406, 5.852, 17.962], [6.731, 7.061, 15.109], [2.652, 8.377, 22.751], [1.647, 10.308, 22.499], [6.163, 6.246, 17.126], [7.935, 8.781, 15.477], [2.423, 7.915, 16.114], [3.22, 9.77, 19.444], [9.556, 3.293, 14.171], [9.363, 10.117, 15.626], [0.883, 4.826, 18.73], [1.776, 8.962, 14.108], [10.578, 8.125, 10.628], [1.931, 8.996, 15.471], [10.518, 9.498, 10.814], [7.434, 8.362, 17.378], [4.073, 1.76, 14.452], [9.504, 7.39, 15.269], [10.212, 8.975, 17.797], [4.229, 3.557, 12.992], [9.96, 5.132, 16.182], [5.757, 4.286, 17.208], [10.48, 1.172, 17.407], [0.974, 6.257, 14.66], [0.346, 10.035, 12.031], [10.435, 7.094, 14.308], [9.122, 2.437, 13.18]]}, "run_times": ["melt and quench of 2 cells with the learned potential PET-MAD, 64 runs (165 atoms): 2,127 to 4,550 s each on 4 vCPUs (AMD EPYC, Intel Xeon).", "r²SCAN relaxation, 126 runs (165 atoms): 375 to 9,217 s each on 16 vCPUs (AMD EPYC, Intel Xeon).", "HSE06 single point, 3 runs (165 atoms): 893 to 955 s each on 16 vCPUs (Intel Xeon).", "r²SCAN relaxation, with no result as it passed its time limit: 21,604 s on 16 vCPUs (Intel Xeon)."]}